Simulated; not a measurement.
{"formula": "Sr2ZnScO5", "space_group": "Cmc2_1", "property": "a calculation that gave no result", "of": {"calculation": "the phonons' Boltzmann equation", "settings": {"functional": "r2SCAN", "temperature": 300, "grain": 100}}, "method": {"name": "the phonons' Boltzmann equation, for the crystal as relaxed in r²SCAN", "program": "dft"}, "notes": ["The remaining notes are on the crystal's structure and ground state.", "r²SCAN can give a metal moments that are too large, or that the real one lacks, and can choose the wrong order."], "caution": "The crystal's structure or ground state is in some doubt; see the notes after the results.", "structure": {"cell": {"a": 3.301, "b": 14.037, "c": 10.337}, "sites": [["Sr", "4a", 0, 0.1166, 0], ["Sr", "4a", 0, 0.1318, 0.4081], ["Zn", "4a", 0, 0.4907, 0.2264], ["Sc", "4a", 0, 0.2141, 0.6979], ["O", "4a", 0, 0.0592, 0.6609], ["O", "4a", 0, 0.2882, 0.0627], ["O", "4a", 0, 0.2999, 0.328], ["O", "4a", 0, 0.3635, 0.6963], ["O", "4a", 0, 0.4995, 0.9119]], "relaxed_in": "r²SCAN", "starting_structure": "a calculated one from the Alexandria database"}, "ground_state": {"method": "r²SCAN", "program": "dft", "energy_above_hull_meV_per_atom": 114, "magnetic_order": "ferromagnetic"}, "notes_on_the_results": {"notes": ["The conductivity isn't settled, since in 1 of the first 2 pairs of displaced supercells the electrons settled with other magnetic moments than the crystal's at rest. The supercells have other k-points and another smearing than the ground state, which can change a metal's moments too.", "The remaining notes are on the crystal's structure and ground state.", "The crystal's carriers and moments are those of holes in its anions' p bands. A functional without exact exchange spreads such holes too far, and so can a hybrid on the same symmetric structure. A real crystal would probably trap them, on single anions or in bonds between two, and not be a magnetic metal."]}, "run_times": {"this_calculation": ["Drawing of randomly displaced supercells: 2 s on 4 vCPUs (AMD EPYC).", "r²SCAN single point, 4 runs (spin-polarised): from 26 s to 75 s (both of those: 54 atoms, 3×3×3 k-mesh) on 16 vCPUs, summing to 3.9 min.", "Together these used 62 vCPU-minutes."]}}